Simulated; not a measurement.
{"formula": "Mg14CoMnO16", "space_group": "P4/mmm", "property": "band gap and magnetic moments under pressure", "method": {"name": "r²SCAN+U (U = 2.3 eV on Co and 1.7 eV on Mn), from cells of slightly less and more volume with the shape and atoms relaxed, at 0 K", "program": "dft", "known_error": "In our tests of r²SCAN on nine mostly stiff crystals without moments, the gap's dE/d ln V was on average 1.0 eV from the measured one and its dE/dP 7 meV per GPa, though a soft crystal's error per GPa can be many times that, and those tests say nothing of a magnet's slopes."}, "notes": ["The remaining notes are on the crystal's structure and ground state.", "In our tests on oxides, the gap in r²SCAN with a U missed measured ones by 0.5 eV on average, and was about as often too wide as too narrow.", "r²SCAN+U can choose the wrong magnetic order, or give one to a crystal that really has none."], "caution": "The crystal's structure or ground state is in some doubt; see the notes after the results.", "structure": {"cell": {"a": 8.454, "c": 4.227}, "sites": [["Mg", "2e", 0, 0.5, 0.5], ["Mg", "4k", 0.2488, 0.2488, 0.5], ["Mg", "4l", 0.2497, 0, 0], ["Mg", "4n", 0.2477, 0.5, 0], ["Co", "1b", 0, 0, 0.5], ["Mn", "1d", 0.5, 0.5, 0.5], ["O", "1a", 0, 0, 0], ["O", "1c", 0.5, 0.5, 0], ["O", "2f", 0, 0.5, 0], ["O", "4j", 0.2499, 0.2499, 0], ["O", "4m", 0.2519, 0, 0.5], ["O", "4o", 0.2428, 0.5, 0.5]], "relaxed_in": "r²SCAN+U (U = 2.3 eV on Co and 1.7 eV on Mn)", "starting_structure": "a calculated one from the Materials Project"}, "values": {"gap_slope_with_pressure_meV_per_GPa": -21.5, "gap_slope_with_log_volume_eV": 3.6, "least_direct_gap_slope_with_log_volume_eV": null, "log_moment_slope_with_log_volume": 0.04, "hydrostatic_bulk_modulus_GPa": 168}, "ground_state": {"method": "r²SCAN+U", "program": "dft", "energy_above_hull_meV_per_atom": 9, "band_gap_eV": 2.32, "magnetic_order": "antiferromagnetic"}, "notes_on_the_results": {"notes": ["With 2% less and more volume (steps of 0.02 in ln V), and the shape and atoms relaxed, in the same magnetic order, the pressure changes by +3.49 and −3.22 GPa, which is a bulk modulus of 168 GPa. Each 1% of volume changes a by 0.33% and c by 0.33%.", "The r²SCAN+U gap changes by −73 meV when squeezed and by +71 meV when stretched, so dE/d ln V is 3.60 eV and dE/dP is −21.5 meV per GPa.", "The least direct gap is given no slope, since the cell folds the bands of a smaller one.", "The integral of the spin density's size, which is 0.25 μB per atom, changes by −0.09% when squeezed and by +0.09% when stretched, so d ln m/d ln V is 0.04.", "The remaining notes are on the crystal's structure and ground state.", "The lowest calculated mixture of competing phases rests on the fitted energy of Co, with which that metal's compounds are usually off by 0.1 eV for each of its atoms, and seldom by over 0.3. Alloys and other metal-rich compounds of Co are left out in r²SCAN+U, and one of them might lower the mixture."]}, "run_times": {"this_property": ["r²SCAN+U relaxation in a fixed cell, 7 runs (64 atoms, 80 k-points, spin-polarised): from 60 s (1 step) to 4.9 min (3 steps) on 16 vCPUs (AMD EPYC), summing to 15 min.", "r²SCAN+U single point with band energies, 3 runs (64 atoms, 80 k-points, spin-polarised): from 71 s (bands at 15 k-points) to 78 s (bands at 27 k-points) on 16 vCPUs (AMD EPYC), summing to 3.8 min.", "Together these used 5.0 vCPU-hours."]}}